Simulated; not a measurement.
{"material": "amorphous Sc₀.₇Si₀.₃O₁.₆₅ on Ge", "family": "amorphous insulators on silicon, germanium and other cubic channels", "design": {"channel": "Ge", "host": "Sc", "guest": "Si", "share": 0.3, "nitrogen": 0}, "what": "one periodic stack of amorphous Sc₀.₇Si₀.₃O₁.₆₅ and Ge(001), with two interfaces", "formula": "Sc36Ge88O100Si15", "method": "A stack is periodic, with two abrupt interfaces on Ge(001), and has no native oxide, interlayer, hydrogen or fixed charge. The insulator has just enough extra anions to take the electrons of the faces' cut bonds. The insulator was melted and quenched between the faces by the learned potential PET-MAD, with every mass set to 25 u, under restraints that keep the channel whole, its back bonds free of anions, the anions apart and the film unpolarised. Then r²SCAN relaxed it for up to about eight steps at one k-point, with the channel's inner planes held, and lined up the two sides by the potentials at their atoms. The insulator's edges are medians over 6 cells of the glass alone, which PET-MAD quenched and r²SCAN relaxed. They are from PBE0 with 1/ε∞ of exact exchange, in one snapshot of PET-MAD's zero-point and 300 K vibrations. The channel's edges are HSE06's at r²SCAN's lattice, with the valence edge raised as spin–orbit coupling raises r²SCAN's. The code is our DFT code, but for the channel's lattice and spin–orbit shift and the glass's ε∞, which are VASP's.", "check_against_measurements": {"summary": "This method failed its check, against internal photoemission from one group on 12 channels and photoemission from seven groups on silicon. Between channels, a change in the insulator's conduction edge over the channel's valence edge was 0.68 eV off (root mean square), where 0.5 was allowed and predicting no change gives 0.70. A change of insulator was 0.69 eV off for electrons, against 0.64, and 0.87 for holes, against 0.92. Without silica, both were about twice as far off as predicting no change. Against internal photoemission, the conduction edges of insulators other than silica lay 0.5 eV too low on silicon, on average, and 0.5 eV too high on germanium. Barriers for holes were 0.7 eV too high on average, and Al₂O₃'s and HfO₂'s on silicon 0.9 to 2.3 eV too high. Nine of the alloy channels weren't compared, SiGe among them. The channel's gap, which the barrier for electrons subtracts, is unchecked, as are the density, the permittivity and the bonds.", "properties": {}}, "caveats": ["The potential feels no long-range field, and it sets where the ions near the interface end up, and so the interface's dipole. Melting eight pairs again in r²SCAN moved their mean barriers by up to 0.7 eV, and the standard errors leave that out.", "A stack has a gap if r²SCAN gives it over 0.3 eV at its one k-point. The others are averaged in, and the mean is unsound if they are the majority.", "By our own rule, a cell is partly crystallised if its cations' strongest Bragg peak is over half a perfect crystal's. Glassy ones have 0.15 to 0.4 of it, and some lie between.", "The hybrid's gaps of these glasses can miss those of real films by about 2 eV either way. Silica's is 9.9 eV against a measured 8.9 (Afanas'ev and Stesmans, 2000)."], "this_stack": {"electron_barrier_ev": 3.138, "hole_barrier_ev": 3.083, "r2scan_gap_at_one_k_point_ev": 0.507}, "mean_of_all_stacks": {"electron_barrier_ev": 3.12, "hole_barrier_ev": 3.101, "percent_with_a_gap": 80.0}, "partly_crystallised": false, "strongest_bragg_peak_of_the_cations": 0.165, "mean_atom_of_the_channel_faces": {"bonds_to_insulator_anions": 2.062, "bonds_to_insulator_cations": 0.0, "bonds_along_the_face": 0.0, "share_with_under_four_bonds": 0.125}, "largest_force_left_ev_angstrom": 0.113, "quench_ps": 14.1, "structure_from_learned_potential": {"lattice_angstrom": [[11.361, 0.0, 0.0], [0.0, 11.361, 0.0], [0.0, 0.0, 32.536]], "sites_fractional": [["Ge", 0.9925, 0.9766, 0.4394], ["Ge", 0.2919, 0.2614, 0.4427], ["Ge", 0.0646, 0.5227, 0.4659], ["Ge", 0.2569, 0.7557, 0.4478], ["Ge", 0.5334, 0.0196, 0.4308], ["Ge", 0.7434, 0.2234, 0.4409], ["Ge", 0.4974, 0.473, 0.4354], ["Ge", 0.7834, 0.774, 0.4291], ["Ge", 0.1345, 0.3799, 0.4039], ["Ge", 0.3848, 0.1294, 0.3911], ["Ge", 0.1353, 0.8675, 0.3952], ["Ge", 0.3758, 0.6284, 0.3984], ["Ge", 0.6411, 0.3679, 0.393], ["Ge", 0.8849, 0.1206, 0.3955], ["Ge", 0.6387, 0.8794, 0.3873], ["Ge", 0.9016, 0.6138, 0.3982], ["Ge", 0.0051, 0.2565, 0.3543], ["Ge", 0.2511, 0.0014, 0.3512], ["Ge", 0.0037, 0.749, 0.3506], ["Ge", 0.251, 0.5027, 0.3531], ["Ge", 0.5065, 0.2549, 0.3485], ["Ge", 0.759, 0.0093, 0.3474], ["Ge", 0.5009, 0.7491, 0.3511], ["Ge", 0.7595, 0.5067, 0.3518], ["Ge", 0.125, 0.125, 0.3055], ["Ge", 0.375, 0.375, 0.3055], ["Ge", 0.125, 0.625, 0.3055], ["Ge", 0.375, 0.875, 0.3055], ["Ge", 0.625, 0.125, 0.3055], ["Ge", 0.875, 0.375, 0.3055], ["Ge", 0.625, 0.625, 0.3055], ["Ge", 0.875, 0.875, 0.3055], ["Ge", 0.0, 0.0, 0.2619], ["Ge", 0.25, 0.25, 0.2619], ["Ge", 0.0, 0.5, 0.2619], ["Ge", 0.25, 0.75, 0.2619], ["Ge", 0.5, 0.0, 0.2619], ["Ge", 0.75, 0.25, 0.2619], ["Ge", 0.5, 0.5, 0.2619], ["Ge", 0.75, 0.75, 0.2619], ["Ge", 0.125, 0.375, 0.2182], ["Ge", 0.375, 0.125, 0.2182], ["Ge", 0.125, 0.875, 0.2182], ["Ge", 0.375, 0.625, 0.2182], ["Ge", 0.625, 0.375, 0.2182], ["Ge", 0.875, 0.125, 0.2182], ["Ge", 0.625, 0.875, 0.2182], ["Ge", 0.875, 0.625, 0.2182], ["Ge", 0.0, 0.25, 0.1746], ["Ge", 0.25, 0.0, 0.1746], ["Ge", 0.0, 0.75, 0.1746], ["Ge", 0.25, 0.5, 0.1746], ["Ge", 0.5, 0.25, 0.1746], ["Ge", 0.75, 0.0, 0.1746], ["Ge", 0.5, 0.75, 0.1746], ["Ge", 0.75, 0.5, 0.1746], ["Ge", 0.125, 0.125, 0.1309], ["Ge", 0.375, 0.375, 0.1309], ["Ge", 0.125, 0.625, 0.1309], ["Ge", 0.375, 0.875, 0.1309], ["Ge", 0.625, 0.125, 0.1309], ["Ge", 0.875, 0.375, 0.1309], ["Ge", 0.625, 0.625, 0.1309], ["Ge", 0.875, 0.875, 0.1309], ["Ge", 0.9968, 0.0048, 0.0887], ["Ge", 0.2543, 0.2485, 0.0843], ["Ge", 0.0026, 0.4976, 0.0847], ["Ge", 0.2488, 0.7537, 0.0883], ["Ge", 0.5051, 0.9953, 0.0883], ["Ge", 0.7545, 0.2473, 0.0835], ["Ge", 0.5113, 0.4872, 0.0895], ["Ge", 0.7584, 0.7467, 0.0845], ["Ge", 0.1339, 0.3817, 0.0393], ["Ge", 0.3888, 0.1163, 0.0432], ["Ge", 0.1138, 0.8772, 0.0465], ["Ge", 0.3858, 0.62, 0.0544], ["Ge", 0.6304, 0.373, 0.0396], ["Ge", 0.8868, 0.124, 0.039], ["Ge", 0.6354, 0.8844, 0.0433], ["Ge", 0.8851, 0.6194, 0.0379], ["Ge", 0.026, 0.2395, 0.9938], ["Ge", 0.2404, 0.0027, 0.0034], ["Ge", 0.9926, 0.7679, 0.9963], ["Ge", 0.256, 0.5362, 0.0043], ["Ge", 0.5102, 0.2392, 0.9964], ["Ge", 0.7784, 0.9809, 0.9944], ["Ge", 0.5237, 0.7259, 0.0133], ["Ge", 0.7357, 0.5141, 0.9941], ["O", 0.1772, 0.6709, 0.0012], ["O", 0.0341, 0.1343, 0.6314], ["O", 0.5539, 0.9168, 0.9261], ["O", 0.7919, 0.269, 0.4893], ["O", 0.7775, 0.695, 0.8221], ["O", 0.0675, 0.3591, 0.6843], ["O", 0.578, 0.5308, 0.5671], ["O", 0.7201, 0.4735, 0.8423], ["O", 0.9639, 0.2611, 0.9452], ["O", 0.2228, 0.6354, 0.5584], ["Sc", 0.1063, 0.8297, 0.8144], ["Sc", 0.7508, 0.586, 0.8921], ["O", 0.2429, 0.9251, 0.5258], ["O", 0.5412, 0.1363, 0.7855], ["Si", 0.0629, 0.4976, 0.6959], ["O", 0.0444, 0.6535, 0.8249], ["O", 0.477, 0.7275, 0.5291], ["O", 0.2537, 0.2074, 0.6653], ["Sc", 0.5521, 0.3785, 0.6633], ["Sc", 0.1448, 0.8179, 0.5618], ["Sc", 0.7483, 0.5475, 0.5989], ["O", 0.8385, 0.8574, 0.8781], ["O", 0.6102, 0.158, 0.8744], ["O", 0.1444, 0.4185, 0.5877], ["O", 0.3429, 0.8224, 0.598], ["O", 0.4154, 0.9635, 0.8578], ["O", 0.5611, 0.249, 0.7047], ["O", 0.4658, 0.2622, 0.6292], ["Sc", 0.6384, 0.5636, 0.7913], ["O", 0.9507, 0.5638, 0.6748], ["O", 0.814, 0.378, 0.5732], ["Sc", 0.2648, 0.7336, 0.6553], ["Sc", 0.982, 0.4012, 0.5552], ["O", 0.9476, 0.5714, 0.5834], ["Si", 0.2138, 0.4936, 0.5518], ["Sc", 0.9087, 0.5946, 0.7808], ["O", 0.623, 0.704, 0.7216], ["O", 0.3746, 0.3023, 0.9745], ["O", 0.1176, 0.7827, 0.6221], ["Si", 0.1792, 0.1374, 0.8158], ["O", 0.7763, 0.6564, 0.5457], ["O", 0.0453, 0.0456, 0.4825], ["O", 0.9948, 0.7602, 0.5386], ["O", 0.5001, 0.9676, 0.5696], ["O", 0.0394, 0.2195, 0.5592], ["O", 0.0523, 0.7764, 0.9477], ["Sc", 0.4123, 0.8877, 0.5219], ["Sc", 0.7398, 0.2024, 0.9121], ["O", 0.8537, 0.3105, 0.8749], ["O", 0.2436, 0.8987, 0.6785], ["Sc", 0.268, 0.4891, 0.8978], ["O", 0.2743, 0.5595, 0.7853], ["O", 0.7487, 0.2637, 0.8027], ["O", 0.9329, 0.8691, 0.803], ["O", 0.1125, 0.4469, 0.8597], ["Si", 0.3342, 0.8507, 0.8614], ["O", 0.0421, 0.5137, 0.7462], ["O", 0.7651, 0.5178, 0.7524], ["O", 0.1298, 0.1585, 0.8636], ["O", 0.8814, 0.7171, 0.7367], ["Sc", 0.6253, 0.6484, 0.5133], ["Sc", 0.4175, 0.1565, 0.678], ["O", 0.3836, 0.7124, 0.7108], ["O", 0.156, 0.0039, 0.8002], ["O", 0.2594, 0.1906, 0.4877], ["Sc", 0.0331, 0.2979, 0.8885], ["O", 0.841, 0.1086, 0.577], ["O", 0.5685, 0.5002, 0.4837], ["O", 0.1604, 0.6314, 0.8958], ["O", 0.1971, 0.8825, 0.8736], ["O", 0.9987, 0.0018, 0.9155], ["O", 0.3794, 0.5461, 0.8567], ["O", 0.0906, 0.0447, 0.7137], ["O", 0.8768, 0.8783, 0.4543], ["Si", 0.4075, 0.0869, 0.7784], ["O", 0.8582, 0.8517, 0.9877], ["Sc", 0.3184, 0.5272, 0.7239], ["Sc", 0.7489, 0.2313, 0.547], ["Sc", 0.7763, 0.6195, 0.6987], ["O", 0.1375, 0.4485, 0.5117], ["O", 0.3852, 0.6142, 0.6339], ["Sc", 0.6904, 0.0961, 0.8245], ["O", 0.6336, 0.631, 0.9953], ["O", 0.3859, 0.767, 0.8979], ["O", 0.465, 0.4864, 0.6969], ["Sc", 0.1723, 0.2496, 0.613], ["Si", 0.4599, 0.8999, 0.613], ["O", 0.307, 0.5473, 0.9529], ["Sc", 0.1643, 0.0208, 0.9086], ["O", 0.4035, 0.365, 0.4615], ["Si", 0.8664, 0.9822, 0.9007], ["O", 0.6146, 0.694, 0.9059], ["O", 0.0591, 0.9884, 0.5753], ["O", 0.6862, 0.7244, 0.4658], ["O", 0.9425, 0.5414, 0.5044], ["Si", 0.8104, 0.8349, 0.8277], ["O", 0.569, 0.2449, 0.5498], ["O", 0.6292, 0.1231, 0.4555], ["O", 0.9629, 0.8623, 0.6734], ["O", 0.4089, 0.944, 0.7685], ["O", 0.7813, 0.031, 0.9407], ["Si", 0.3628, 0.6251, 0.8165], ["Sc", 0.1578, 0.2322, 0.7158], ["Sc", 0.1668, 0.0873, 0.5241], ["O", 0.927, 0.5735, 0.8913], ["O", 0.1388, 0.6572, 0.465], ["Sc", 0.505, 0.3999, 0.5309], ["Sc", 0.6053, 0.2955, 0.7619], ["Sc", 0.4051, 0.6342, 0.5754], ["O", 0.5387, 0.8066, 0.6377], ["O", 0.8234, 0.0863, 0.8698], ["Sc", 0.2211, 0.7361, 0.944], ["O", 0.1816, 0.5765, 0.6846], ["O", 0.4875, 0.6704, 0.7961], ["Sc", 0.227, 0.954, 0.7358], ["Sc", 0.1358, 0.4229, 0.7878], ["O", 0.1196, 0.2389, 0.7875], ["O", 0.3248, 0.1468, 0.8146], ["O", 0.4478, 0.7531, 0.9674], ["O", 0.2393, 0.3766, 0.7403], ["O", 0.1978, 0.3299, 0.923], ["Si", 0.9794, 0.1063, 0.5852], ["Si", 0.815, 0.3682, 0.8302], ["O", 0.2496, 0.9266, 0.9565], ["O", 0.5364, 0.4315, 0.782], ["O", 0.9311, 0.4246, 0.8096], ["O", 0.3016, 0.7599, 0.8235], ["O", 0.4643, 0.953, 0.4715], ["Sc", 0.4496, 0.1442, 0.5842], ["O", 0.7429, 0.4766, 0.9422], ["O", 0.1228, 0.8174, 0.7544], ["O", 0.5898, 0.1841, 0.9542], ["Sc", 0.9596, 0.7056, 0.6373], ["O", 0.3359, 0.1246, 0.7358], ["Sc", 0.4911, 0.7882, 0.7493], ["Sc", 0.5249, 0.6504, 0.6697], ["Sc", 0.9651, 0.8666, 0.7344], ["O", 0.4418, 0.0239, 0.639], ["Si", 0.2751, 0.235, 0.9477], ["Si", 0.0497, 0.5824, 0.8682], ["Si", 0.5151, 0.7806, 0.9229], ["Sc", 0.4896, 0.0609, 0.9033], ["O", 0.3528, 0.4606, 0.5515], ["O", 0.6647, 0.5126, 0.655], ["O", 0.3278, 0.1307, 0.92], ["O", 0.2782, 0.1607, 0.5754], ["O", 0.7095, 0.9264, 0.8127], ["O", 0.1727, 0.1532, 0.9759], ["Sc", 0.092, 0.9644, 0.6532], ["O", 0.7897, 0.6866, 0.6371], ["Si", 0.9178, 0.6451, 0.5401]]}, "structure_after_r2scan": {"lattice_angstrom": [[11.361, 0.0, 0.0], [0.0, 11.361, 0.0], [0.0, 0.0, 32.536]], "sites_fractional": [["Ge", 0.9827, 0.9889, 0.4363], ["Ge", 0.2818, 0.2624, 0.4437], ["Ge", 0.0317, 0.5321, 0.4646], ["Ge", 0.2413, 0.7527, 0.4501], ["Ge", 0.5248, 0.0227, 0.4292], ["Ge", 0.732, 0.2285, 0.4401], ["Ge", 0.4824, 0.4801, 0.4336], ["Ge", 0.7714, 0.7848, 0.4312], ["Ge", 0.1253, 0.3804, 0.4026], ["Ge", 0.3765, 0.1334, 0.3899], ["Ge", 0.1314, 0.8739, 0.3966], ["Ge", 0.363, 0.6332, 0.3975], ["Ge", 0.6308, 0.3733, 0.3939], ["Ge", 0.8746, 0.1283, 0.3935], ["Ge", 0.6288, 0.8817, 0.3854], ["Ge", 0.8856, 0.6244, 0.3969], ["Ge", 0.003, 0.2561, 0.3526], ["Ge", 0.2479, 0.0003, 0.3505], ["Ge", 0.0054, 0.7518, 0.3515], ["Ge", 0.2487, 0.5008, 0.3525], ["Ge", 0.5045, 0.255, 0.3485], ["Ge", 0.7561, 0.0079, 0.347], ["Ge", 0.4962, 0.7454, 0.3503], ["Ge", 0.7554, 0.5038, 0.3513], ["Ge", 0.125, 0.125, 0.3055], ["Ge", 0.375, 0.375, 0.3055], ["Ge", 0.125, 0.625, 0.3055], ["Ge", 0.375, 0.875, 0.3055], ["Ge", 0.625, 0.125, 0.3055], ["Ge", 0.875, 0.375, 0.3055], ["Ge", 0.625, 0.625, 0.3055], ["Ge", 0.875, 0.875, 0.3055], ["Ge", 0.0, 0.0, 0.2619], ["Ge", 0.25, 0.25, 0.2619], ["Ge", 0.0, 0.5, 0.2619], ["Ge", 0.25, 0.75, 0.2619], ["Ge", 0.5, 0.0, 0.2619], ["Ge", 0.75, 0.25, 0.2619], ["Ge", 0.5, 0.5, 0.2619], ["Ge", 0.75, 0.75, 0.2619], ["Ge", 0.125, 0.375, 0.2182], ["Ge", 0.375, 0.125, 0.2182], ["Ge", 0.125, 0.875, 0.2182], ["Ge", 0.375, 0.625, 0.2182], ["Ge", 0.625, 0.375, 0.2182], ["Ge", 0.875, 0.125, 0.2182], ["Ge", 0.625, 0.875, 0.2182], ["Ge", 0.875, 0.625, 0.2182], ["Ge", 0.0, 0.25, 0.1746], ["Ge", 0.25, 0.0, 0.1746], ["Ge", 0.0, 0.75, 0.1746], ["Ge", 0.25, 0.5, 0.1746], ["Ge", 0.5, 0.25, 0.1746], ["Ge", 0.75, 0.0, 0.1746], ["Ge", 0.5, 0.75, 0.1746], ["Ge", 0.75, 0.5, 0.1746], ["Ge", 0.125, 0.125, 0.1309], ["Ge", 0.375, 0.375, 0.1309], ["Ge", 0.125, 0.625, 0.1309], ["Ge", 0.375, 0.875, 0.1309], ["Ge", 0.625, 0.125, 0.1309], ["Ge", 0.875, 0.375, 0.1309], ["Ge", 0.625, 0.625, 0.1309], ["Ge", 0.875, 0.875, 0.1309], ["Ge", 0.9969, 0.0033, 0.0885], ["Ge", 0.2517, 0.247, 0.0841], ["Ge", 0.0011, 0.497, 0.0851], ["Ge", 0.2484, 0.7518, 0.0881], ["Ge", 0.5026, 0.9963, 0.0882], ["Ge", 0.7503, 0.2486, 0.0839], ["Ge", 0.5082, 0.4887, 0.0896], ["Ge", 0.7548, 0.7464, 0.0846], ["Ge", 0.129, 0.3776, 0.0386], ["Ge", 0.3788, 0.1098, 0.0422], ["Ge", 0.1086, 0.8695, 0.0462], ["Ge", 0.3799, 0.6155, 0.0523], ["Ge", 0.6187, 0.3684, 0.039], ["Ge", 0.8786, 0.1202, 0.0397], ["Ge", 0.6256, 0.8791, 0.0429], ["Ge", 0.8763, 0.6141, 0.0386], ["Ge", 0.0154, 0.2347, 0.995], ["Ge", 0.2292, 0.9942, 0.0024], ["Ge", 0.9847, 0.7601, 0.9976], ["Ge", 0.2475, 0.5313, 0.0026], ["Ge", 0.4936, 0.2338, 0.9958], ["Ge", 0.7719, 0.9733, 0.9965], ["Ge", 0.516, 0.7219, 0.0111], ["Ge", 0.723, 0.5116, 0.9951], ["O", 0.1645, 0.6632, 0.0002], ["O", 0.9941, 0.1296, 0.6296], ["O", 0.5344, 0.9015, 0.9217], ["O", 0.7721, 0.2772, 0.4891], ["O", 0.7489, 0.6757, 0.8252], ["O", 0.0381, 0.3532, 0.6763], ["O", 0.5423, 0.5461, 0.5649], ["O", 0.6906, 0.4512, 0.8452], ["O", 0.9523, 0.2527, 0.9464], ["O", 0.1868, 0.6461, 0.5557], ["Sc", 0.0754, 0.8165, 0.8141], ["Sc", 0.7307, 0.5713, 0.8923], ["O", 0.2045, 0.9366, 0.522], ["O", 0.5115, 0.1163, 0.7843], ["Si", 0.017, 0.488, 0.6923], ["O", 0.0157, 0.6361, 0.8222], ["O", 0.442, 0.7406, 0.5267], ["O", 0.2173, 0.1984, 0.6642], ["Sc", 0.5164, 0.3746, 0.6645], ["Sc", 0.1062, 0.831, 0.5598], ["Sc", 0.7093, 0.5534, 0.5971], ["O", 0.8104, 0.8396, 0.8802], ["O", 0.5825, 0.1423, 0.8739], ["O", 0.1108, 0.4285, 0.5857], ["O", 0.2887, 0.832, 0.5957], ["O", 0.3868, 0.9514, 0.8562], ["O", 0.5251, 0.244, 0.7052], ["O", 0.4325, 0.2599, 0.6295], ["Sc", 0.5969, 0.5391, 0.7978], ["O", 0.8999, 0.5481, 0.6725], ["O", 0.7764, 0.3902, 0.5712], ["Sc", 0.2161, 0.7363, 0.6518], ["Sc", 0.9466, 0.4127, 0.5539], ["O", 0.9153, 0.5818, 0.5819], ["Si", 0.18, 0.504, 0.5501], ["Sc", 0.8668, 0.5775, 0.7802], ["O", 0.581, 0.714, 0.7121], ["O", 0.3588, 0.2947, 0.9724], ["O", 0.0681, 0.7931, 0.6199], ["Si", 0.1485, 0.1274, 0.815], ["O", 0.743, 0.6666, 0.5459], ["O", 0.0262, 0.0761, 0.4766], ["O", 0.9617, 0.7681, 0.5335], ["O", 0.4474, 0.9766, 0.5652], ["O", 0.9996, 0.2332, 0.5602], ["O", 0.0334, 0.7617, 0.9472], ["Sc", 0.3722, 0.8959, 0.5152], ["Sc", 0.7135, 0.1832, 0.9119], ["O", 0.8308, 0.2904, 0.8753], ["O", 0.2003, 0.8974, 0.6778], ["Sc", 0.2466, 0.4775, 0.8952], ["O", 0.2364, 0.5538, 0.7816], ["O", 0.7193, 0.2453, 0.8036], ["O", 0.9001, 0.851, 0.8047], ["O", 0.0894, 0.4329, 0.857], ["Si", 0.307, 0.8376, 0.8601], ["O", 0.9959, 0.4935, 0.7428], ["O", 0.7143, 0.5129, 0.7536], ["O", 0.1026, 0.1487, 0.863], ["O", 0.8418, 0.7025, 0.7369], ["Sc", 0.5936, 0.6645, 0.5129], ["Sc", 0.3825, 0.1493, 0.6766], ["O", 0.3409, 0.7097, 0.7069], ["O", 0.1212, 0.994, 0.7999], ["O", 0.2545, 0.1928, 0.4892], ["Sc", 0.0111, 0.2889, 0.8892], ["O", 0.8016, 0.1183, 0.5752], ["O", 0.5465, 0.515, 0.4822], ["O", 0.1379, 0.619, 0.8927], ["O", 0.1708, 0.8689, 0.8731], ["O", 0.9757, 0.9875, 0.9137], ["O", 0.3523, 0.5335, 0.852], ["O", 0.0554, 0.0457, 0.714], ["O", 0.8683, 0.8901, 0.4523], ["Si", 0.3753, 0.0741, 0.7771], ["O", 0.8521, 0.8461, 0.9887], ["Sc", 0.2716, 0.5285, 0.7189], ["Sc", 0.7126, 0.242, 0.5455], ["Sc", 0.7292, 0.6159, 0.6974], ["O", 0.1035, 0.4572, 0.5096], ["O", 0.3318, 0.6138, 0.6311], ["Sc", 0.6608, 0.0768, 0.8246], ["O", 0.6355, 0.6402, 0.9925], ["O", 0.3616, 0.7538, 0.8962], ["O", 0.4201, 0.4853, 0.6937], ["Sc", 0.1272, 0.26, 0.6153], ["Si", 0.4135, 0.9011, 0.6076], ["O", 0.2872, 0.5396, 0.9499], ["Sc", 0.1415, 0.0105, 0.9076], ["O", 0.3909, 0.3705, 0.4599], ["Si", 0.8416, 0.9663, 0.9014], ["O", 0.5875, 0.675, 0.9018], ["O", 0.019, 0.0019, 0.5667], ["O", 0.6716, 0.7399, 0.4674], ["O", 0.9072, 0.5509, 0.5027], ["Si", 0.7792, 0.8162, 0.8303], ["O", 0.532, 0.2583, 0.5479], ["O", 0.6222, 0.1225, 0.4535], ["O", 0.9227, 0.857, 0.6764], ["O", 0.3701, 0.9318, 0.7666], ["O", 0.7622, 0.018, 0.942], ["Si", 0.3291, 0.6136, 0.8125], ["Sc", 0.1232, 0.2262, 0.7143], ["Sc", 0.1363, 0.1, 0.5237], ["O", 0.9065, 0.5536, 0.8899], ["O", 0.1122, 0.6616, 0.4592], ["Sc", 0.4726, 0.4144, 0.5284], ["Sc", 0.5746, 0.2771, 0.7625], ["Sc", 0.3706, 0.6503, 0.5741], ["O", 0.4906, 0.7891, 0.6224], ["O", 0.7934, 0.0658, 0.8694], ["Sc", 0.2001, 0.7242, 0.9419], ["O", 0.1275, 0.58, 0.682], ["O", 0.4535, 0.6531, 0.7905], ["Sc", 0.1894, 0.9479, 0.7355], ["Sc", 0.1002, 0.4152, 0.7856], ["O", 0.0922, 0.2299, 0.7862], ["O", 0.2941, 0.1339, 0.8133], ["O", 0.434, 0.7402, 0.9655], ["O", 0.1984, 0.3747, 0.7365], ["O", 0.1791, 0.3201, 0.9218], ["Si", 0.9409, 0.1138, 0.5826], ["Si", 0.7864, 0.3483, 0.8315], ["O", 0.2309, 0.9182, 0.955], ["O", 0.5013, 0.4064, 0.7854], ["O", 0.8963, 0.4096, 0.8086], ["O", 0.2738, 0.7491, 0.8216], ["O", 0.4474, 0.955, 0.4674], ["Sc", 0.4089, 0.1544, 0.5816], ["O", 0.7294, 0.4696, 0.9437], ["O", 0.0866, 0.8089, 0.7541], ["O", 0.5717, 0.1746, 0.954], ["Sc", 0.9219, 0.7009, 0.6389], ["O", 0.3048, 0.1166, 0.7348], ["Sc", 0.4526, 0.7783, 0.7457], ["Sc", 0.4783, 0.6471, 0.6645], ["Sc", 0.9241, 0.8509, 0.7366], ["O", 0.4084, 0.0158, 0.6381], ["Si", 0.2568, 0.2267, 0.9472], ["Si", 0.027, 0.5675, 0.8659], ["Si", 0.4935, 0.7657, 0.92], ["Sc", 0.4624, 0.0456, 0.9022], ["O", 0.3193, 0.4728, 0.5481], ["O", 0.6201, 0.5148, 0.6526], ["O", 0.3043, 0.1211, 0.919], ["O", 0.2374, 0.1745, 0.576], ["O", 0.6779, 0.9054, 0.8142], ["O", 0.158, 0.1467, 0.9769], ["Sc", 0.0471, 0.9663, 0.6561], ["O", 0.7532, 0.6881, 0.6372], ["Si", 0.8839, 0.6548, 0.5387]]}, "definitions": "The barrier for holes is the channel's valence edge less the insulator's, and that for electrons is the insulator's conduction edge less the channel's. By our own rule, the glass's valence edge passes over one filled level for every 20 anions, which in oxides usually puts it 0.2 to 0.7 eV under the highest, and with nitrogen can put it further. Its conduction edge passes over up to as many empty levels that are spread over fewer than ten atoms.", "run_times": ["r²SCAN and HSE06 on the channel's crystal in our DFT code (8 atoms): 44 s on 16 vCPUs (Intel Xeon).", "melt, quench and vibrations of the glass with PET-MAD, 6 runs (106 atoms): 912 to 1,011 s each on 4 vCPUs (Intel Xeon).", "r²SCAN relaxation of the glass in our DFT code, 6 runs (106 atoms): 208 to 504 s each on 16 vCPUs (AMD EPYC, Intel Xeon).", "levels of the glass in our DFT code, once with HSE06 and twice with dielectric-dependent PBE0, 6 runs (106 atoms): 251 to 939 s each on 16 vCPUs (AMD EPYC, Intel Xeon).", "melt and quench of the insulator on the channel with PET-MAD, 10 runs (239 atoms): 622 to 2,443 s each on 16 vCPUs (AMD EPYC, Intel Xeon).", "r²SCAN relaxation of the stack in our DFT code, 10 runs (239 atoms): 214 to 641 s each on 16 vCPUs (AMD EPYC, Intel Xeon)."]}